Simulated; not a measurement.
{"material": "AlN with Ca on 12.5% of the cation sites and Ti on 12.5% of the cation sites, stress-free", "series": ["AlN with 6 X on cation sites and 6 Ti on cation sites, in a cell of 48 formula units, stress-free: the element X changes", "AlN with n Ca on cation sites and n Ti on cation sites, in a cell of 48 formula units, stress-free: the number n changes", "AlN with 6 Ca on cation sites and 6 X on cation sites, in a cell of 48 formula units, stress-free: the element X changes"], "method": "Plane-wave PAW DFT in our DFT code, with static nuclei, in a neutral periodic cell of 48 formula units, Al36Ca6Ti6N48. Structures were searched with the learned potential PET-MAD, which also proposed the steps, and relaxed on r²SCAN+rVV10's forces at the k-point (¼, ¼, ¼). Values in r²SCAN, PBEsol and LDA are each relaxed again in that functional, on its own lattice, and HSE06's are single points on the r²SCAN+rVV10 structures. Energies, gaps and charges are taken on four k-points that include Γ, after a search for lower electronic states, which also tries spin in the main method, and in the others if the gap is narrow. A gap is between the last filled and the first empty level there, a defect's included. The smooth cutoff is centred at 570 eV, or 510 eV in HSE06. The cell's size and c/a are free, and it keeps its hexagonal or cubic shape. The cations are in one fixed quasi-random arrangement. Coordinations are Hoppe's effective ones, with their weighted bond lengths. The layered structure is the wurtzite's own cell, relaxed with each column's mean buckling held at zero, so it needn't be a minimum. Rock salt and zinc blende have a quasi-random arrangement of their own. Two cells' levels are lined up by the mean electrostatic potential at their N atoms. There is no vibrational, surface or interface energy.", "known_errors": ["The checks against measurements give mean differences, for r²SCAN+rVV10 unless another method is named. Our marks were set beforehand. A value's is in brackets, and changes between compositions or stresses have to be within 50% of their size, with 80% going the right way.", "The lattice constant a, against AlScN and GaScN films: 0.8% off on 13 values (mark 1%); the changes are 31% off; 9 of 9 go the right way. This met our marks.", "The ratio c/a, against AlScN, AlBN, GaScN and ZnMgO films: 0.9% off on 20 values (mark 1.5%); the changes are 33% off; 12 of 12 go the right way. This met our marks.", "The HSE06 gap, against AlScN, AlBN, AlYN and ZnMgO films: 12% off on 13 values (mark 10%); the changes are 39% off; 7 of 8 go the right way. This missed our marks.", "The dopant's share past which rock salt is lower than wurtzite, against where it first appears in films: 33% off on 4 values (mark 25%). This missed our marks. It's 49% against 35 to 40% in AlScN, 37% against 58% in ZnMgO, and 19% against 30% in AlCrN.", "Other dopants weren't checked, nor the effects of vacancies or strain.", "VASP's r²SCAN+rVV10 differs by 1% on 7 energies (of 339 meV per formula unit on average).", "In undoped crystals, on 33 energies (of 350 meV per formula unit on average), the differences from the RPA are 3% for r²SCAN+rVV10, 5% for r²SCAN, 9% for PBEsol, 6% for LDA and 4% for HSE06.", "A doped cell's stress-free phases are searched twice, the second time harder. So a lower form may remain.", "Another quasi-random arrangement of the dopants changed 36 energies between phases by 5% on average, and 27 meV per formula unit at most."], "energy_over_the_wurtzite_phase_meV_per_formula_unit": {"layered hexagonal (held flat)": {"r²SCAN+rVV10": 164.7, "r²SCAN": 176.1, "PBEsol": 126.1, "LDA": 117.2, "HSE06": 167.0, "methods_agree_on_the_sign": "yes"}, "rock salt": {"r²SCAN+rVV10": 247.1, "r²SCAN": 292.0, "PBEsol": 158.4, "LDA": 136.5, "HSE06": 259.0, "methods_agree_on_the_sign": "yes"}, "zinc blende": {"r²SCAN+rVV10": 60.0, "r²SCAN": 59.9, "PBEsol": 55.1, "LDA": 56.8, "HSE06": 62.9, "methods_agree_on_the_sign": "yes"}}, "lowest_of_these": {"r²SCAN+rVV10": "wurtzite", "r²SCAN": "wurtzite", "PBEsol": "wurtzite", "LDA": "wurtzite", "HSE06": "wurtzite"}, "changes": {"from": "AlN, stress-free", "the layered hexagonal (held flat) phase's energy over the wurtzite phase's, in meV per formula unit": {"r²SCAN+rVV10": -52.7, "r²SCAN": -51.3, "PBEsol": -58.6, "LDA": -64.0, "HSE06": -48.9, "methods_agree_on_the_sign": "yes"}, "the rock salt phase's energy over the wurtzite phase's, in meV per formula unit": {"r²SCAN+rVV10": -53.8, "r²SCAN": -50.2, "PBEsol": -50.3, "LDA": -57.5, "HSE06": -31.4, "methods_agree_on_the_sign": "yes"}, "the zinc blende phase's energy over the wurtzite phase's, in meV per formula unit": {"r²SCAN+rVV10": 12.1, "r²SCAN": 11.6, "PBEsol": 10.6, "LDA": 11.7, "HSE06": 10.6, "methods_agree_on_the_sign": "yes"}, "the wurtzite phase's gap, in eV": {"r²SCAN+rVV10": -3.47, "r²SCAN": -3.47, "PBEsol": -2.89, "LDA": -3.22, "HSE06": -3.3, "methods_agree_on_the_sign": "yes"}, "the wurtzite phase's last filled and first empty levels, in eV": {"HSE06": [1.21, -2.09]}}, "phases": {"wurtzite": {"search": "PET-MAD relaxed 51 starts, of which 51 kept this phase, and r²SCAN+rVV10 refined 2.", "r²SCAN+rVV10": {"a_A": 3.22, "c_A": 5.048, "c_over_a": 1.568, "mean_u": 0.3874, "least_and_most_buckling_of_a_column_A": [0.18, 0.71], "volume_per_cation_site_A3": 22.67, "by_element": {"Al": {"coordination": 3.9, "bond_A": 1.899, "bader_charge_e": 2.49}, "Ti": {"coordination": 3.9, "bond_A": 1.93, "bader_charge_e": 2.03}, "Ca": {"coordination": 4.0, "bond_A": 2.257, "bader_charge_e": 1.43}, "N": {"coordination": 3.6, "bond_A": 1.911, "bader_charge_e": -2.3}}}, "r²SCAN": {"a_A": 3.224, "c_A": 5.059}, "PBEsol": {"a_A": 3.226, "c_A": 5.044}, "LDA": {"a_A": 3.201, "c_A": 4.998}, "gap_eV": {"r²SCAN+rVV10": 1.42, "r²SCAN": 1.43, "PBEsol": 1.22, "LDA": 1.2, "HSE06": 2.33}}, "layered hexagonal (held flat)": {"r²SCAN+rVV10": {"a_A": 3.395, "c_A": 4.275, "c_over_a": 1.259, "mean_u": 0.5, "least_and_most_buckling_of_a_column_A": [0.0, 0.0], "volume_per_cation_site_A3": 21.33, "by_element": {"Al": {"coordination": 4.4, "bond_A": 1.958, "bader_charge_e": 2.51}, "Ti": {"coordination": 4.6, "bond_A": 1.992, "bader_charge_e": 2.06}, "Ca": {"coordination": 4.9, "bond_A": 2.234, "bader_charge_e": 1.39}, "N": {"coordination": 4.3, "bond_A": 1.977, "bader_charge_e": -2.31}}}, "r²SCAN": {"a_A": 3.399, "c_A": 4.283}, "PBEsol": {"a_A": 3.403, "c_A": 4.267}, "LDA": {"a_A": 3.376, "c_A": 4.224}, "gap_eV": {"r²SCAN+rVV10": 1.09, "r²SCAN": 1.1, "PBEsol": 0.79, "LDA": 0.74, "HSE06": 2.01}, "last_filled_and_first_empty_levels'_shifts_from_the_wurtzite_phase_eV": {"HSE06": [0.45, 0.13]}}, "rock salt": {"search": "PET-MAD relaxed 51 starts, of which 51 kept this phase, and r²SCAN+rVV10 refined 2.", "r²SCAN+rVV10": {"a_A": 4.183, "volume_per_cation_site_A3": 18.29, "by_element": {"Al": {"coordination": 5.7, "bond_A": 2.051, "bader_charge_e": 2.52}, "Ti": {"coordination": 5.7, "bond_A": 2.067, "bader_charge_e": 2.09}, "Ca": {"coordination": 5.9, "bond_A": 2.24, "bader_charge_e": 1.37}, "N": {"coordination": 5.6, "bond_A": 2.066, "bader_charge_e": -2.33}}}, "r²SCAN": {"a_A": 4.189}, "PBEsol": {"a_A": 4.184}, "LDA": {"a_A": 4.148}, "gap_eV": {"r²SCAN+rVV10": 1.17, "r²SCAN": 1.2, "PBEsol": 0.88, "LDA": 0.82, "HSE06": 2.03}, "last_filled_and_first_empty_levels'_shifts_from_the_wurtzite_phase_eV": {"HSE06": [0.14, -0.17]}}, "zinc blende": {"search": "PET-MAD relaxed 51 starts, of which 51 kept this phase, and r²SCAN+rVV10 refined 2.", "r²SCAN+rVV10": {"a_A": 4.497, "volume_per_cation_site_A3": 22.74, "by_element": {"Al": {"coordination": 3.9, "bond_A": 1.905, "bader_charge_e": 2.48}, "Ti": {"coordination": 3.9, "bond_A": 1.92, "bader_charge_e": 2.01}, "Ca": {"coordination": 4.0, "bond_A": 2.246, "bader_charge_e": 1.42}, "N": {"coordination": 3.6, "bond_A": 1.915, "bader_charge_e": -2.29}}}, "r²SCAN": {"a_A": 4.504}, "PBEsol": {"a_A": 4.502}, "LDA": {"a_A": 4.465}, "gap_eV": {"r²SCAN+rVV10": 1.85, "r²SCAN": 1.87, "PBEsol": 1.56, "LDA": 1.54, "HSE06": 2.68}, "last_filled_and_first_empty_levels'_shifts_from_the_wurtzite_phase_eV": {"HSE06": [-0.22, 0.13]}}}, "r²SCAN+rVV10_structure_of_the_wurtzite_phase": {"cell_A": [[9.661, 0.0, 0.0], [0.0, 11.155, 0.0], [0.0, 0.0, 10.096]], "fractional_positions": {"Al": "0.9959 0.9970 0.9994; 0.1614 0.2554 0.0029; 0.0009 0.1633 0.2507; 0.1587 0.4112 0.2530; 0.9959 0.9993 0.5026; 0.1557 0.2571 0.5007; 0.9950 0.1688 0.7485; 0.1528 0.4171 0.7465; 0.9993 0.4985 0.9968; 0.9954 0.6662 0.2569; 0.1601 0.9227 0.2579; 0.9947 0.5020 0.5066; 0.1503 0.7520 0.5011; 0.9916 0.6666 0.7471; 0.1559 0.9094 0.7472; 0.3298 0.1726 0.2570; 0.5032 0.4137 0.2558; 0.5068 0.2526 0.4954; 0.3264 0.4940 0.0171; 0.5086 0.7384 0.0039; 0.5077 0.9241 0.2614; 0.5137 0.7504 0.4966; 0.5096 0.9019 0.7462; 0.8366 0.2530 0.9950; 0.6698 0.1613 0.2572; 0.6735 0.9980 0.5050; 0.8346 0.2447 0.5030; 0.6716 0.1694 0.7418; 0.8372 0.4160 0.7490; 0.6741 0.4992 0.0012; 0.8353 0.7501 0.9954; 0.8343 0.9224 0.2570; 0.6758 0.5009 0.5033; 0.8369 0.7541 0.5042; 0.6804 0.6678 0.7477; 0.8407 0.9154 0.7491", "Ti": "0.1557 0.7455 0.0051; 0.5036 0.2618 0.0097; 0.3313 0.6685 0.2398; 0.3248 0.4966 0.4862; 0.8376 0.4121 0.2488; 0.6742 0.6684 0.2480", "Ca": "0.3363 0.9952 0.9890; 0.3332 0.9996 0.4926; 0.3294 0.1627 0.7374; 0.5006 0.4195 0.7456; 0.3346 0.6815 0.7534; 0.6684 0.0019 0.9842", "N": "0.9982 0.0019 0.1895; 0.1593 0.2516 0.1926; 0.9975 0.1647 0.4386; 0.1476 0.4199 0.4360; 0.0002 0.0058 0.6915; 0.1354 0.2638 0.6838; 0.9999 0.1658 0.9425; 0.1640 0.4208 0.9436; 0.0009 0.5023 0.1898; 0.1567 0.7518 0.1995; 0.9920 0.6611 0.4413; 0.1358 0.9046 0.4360; 0.9950 0.5032 0.6943; 0.1351 0.7546 0.6834; 0.9935 0.6585 0.9419; 0.1418 0.8979 0.9404; 0.3333 0.0016 0.2276; 0.5060 0.2499 0.2061; 0.3283 0.2035 0.4403; 0.5123 0.4236 0.4435; 0.3323 0.9617 0.7178; 0.5232 0.2398 0.6714; 0.3361 0.1995 0.9621; 0.4992 0.4309 0.9776; 0.3293 0.4927 0.2116; 0.5054 0.7510 0.1978; 0.3309 0.6746 0.4353; 0.5299 0.9043 0.4403; 0.3017 0.4937 0.6622; 0.5340 0.7467 0.6747; 0.3306 0.6601 0.9921; 0.5069 0.8785 0.9266; 0.6707 0.0012 0.2089; 0.8345 0.2477 0.1897; 0.6733 0.1651 0.4417; 0.8358 0.4125 0.4381; 0.6752 0.0000 0.6990; 0.8352 0.2523 0.6906; 0.6676 0.1989 0.9301; 0.8374 0.4173 0.9451; 0.6706 0.4979 0.1958; 0.8383 0.7533 0.1914; 0.6778 0.6626 0.4335; 0.8356 0.9159 0.4460; 0.6967 0.5118 0.6842; 0.8363 0.7528 0.6912; 0.6744 0.6589 0.9474; 0.8559 0.9026 0.9331"}}, "run_times": ["one phase's search with PET-MAD, and its r²SCAN+rVV10 relaxations in our DFT code, 6 runs (96 atoms): 133 to 288 s each on 8 vCPUs (AMD EPYC).", "one route's r²SCAN+rVV10 relaxations and elastic bands in our DFT code, with starts and steps from PET-MAD (96 atoms): 769 s on 8 vCPUs (AMD EPYC).", "r²SCAN+rVV10 single points in our DFT code, with a search for lower electronic states and Bader charges (96 atoms): 247 s on 16 vCPUs (AMD EPYC).", "the phases, bands and saddle relaxed again in r²SCAN, in our DFT code, with steps from PET-MAD (96 atoms): 320 s on 8 vCPUs (AMD EPYC).", "r²SCAN single points in our DFT code, with a search for lower electronic states (96 atoms): 163 s on 16 vCPUs (AMD EPYC).", "the phases, bands and saddle relaxed again in PBEsol, in our DFT code, with steps from PET-MAD (96 atoms): 375 s on 8 vCPUs (AMD EPYC).", "PBEsol single points in our DFT code, with a search for lower electronic states (96 atoms): 28 s on 16 vCPUs (AMD EPYC).", "the phases, bands and saddle relaxed again in LDA, in our DFT code, with steps from PET-MAD (96 atoms): 312 s on 8 vCPUs (AMD EPYC).", "LDA single points in our DFT code, with a search for lower electronic states (96 atoms): 30 s on 16 vCPUs (AMD EPYC).", "HSE06 single points in our DFT code, with a search for lower electronic states (96 atoms): 74 s on one H200."]}